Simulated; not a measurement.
{"series": "Core levels of the products of the adsorption of EtOH on bare HfO₂", "what_changes": "its form and face", "about": "These values are gathered from the members' own records, and the series may have further members that aren't given here. A pair of members is compared in the methods that have both. The methods disagree on it if two put it in opposite orders, each by more than any stated margin, and it's otherwise too close to tell if one is within that margin. Signs are counted likewise. A percentage is null where the mean size is within the margin. Agreement between methods doesn't show that they're right.", "quantities": [{"quantity": "O 1s binding energy from the clean face's vacuum level, in eV", "methods_and_checks": ["Plane-wave PAW DFT in VASP 6.6.1, as the difference of total energies with and without a core hole, corrected on a surface for the hole's periodic images. Each functional takes the same structure, which r²SCAN+rVV10 in our DFT code relaxed, mostly from a learned potential's proposal. Each element's binding energies are tied to one measured line, so the functionals' agreement on their size shows little, and it's their changes between members that test them. The runs have a frozen core, and on our test molecules r²SCAN's 2p shifts of Al, Si, P and S were on average 6 to 7% larger than all-electron PySCF's, by up to 0.6 eV, and some metals' were off by as large a share or more. A small shift whose initial- and final-state parts nearly cancel can be off by a larger one. A member with unlike atoms of an element gives the sort that its note names. Unless the quantity names an element, that atom can be of another element from one member to the next, as the one that binds comes first. Outside metals each face has its own zero, its vacuum level, so a change of binding energy between faces includes that of their potentials, and spectra wouldn't show it as it stands. Members can differ in their site and coverage, and their own records have the known errors."], "members": [{"member": "bare monoclinic HfO₂(001)", "note": "1s of O in C2H5O, bonded to C, and to 2 Hf of the surface; its sort is unchecked against measurements", "r²SCAN": 537.24, "HSE06": 537.23, "PBEsol": 537.35}, {"member": "bare amorphous HfO₂", "note": "1s of O in C2H5O, bonded to C, and to Hf of the surface; its sort is unchecked against measurements", "r²SCAN": 536.39, "HSE06": 536.36, "PBEsol": 536.54}], "agreement": {"margin": 0.1, "all methods": {"on_each_member's_sign": {"agree": 2, "disagree": 0}, "on_each_pair's_order": {"agree": 1, "disagree": 0}}, "HSE06 against r²SCAN": {"on_each_member's_sign": {"agree": 2, "disagree": 0}, "on_each_pair's_order": {"agree": 1, "disagree": 0}, "mean_difference": -0.02, "mean_absolute_difference_as_percent_of_the_mean_size": 0.0, "mean_absolute_difference_in_changes_between_members_as_percent_of_their_mean_size": 2.4}, "PBEsol against r²SCAN": {"on_each_member's_sign": {"agree": 2, "disagree": 0}, "on_each_pair's_order": {"agree": 1, "disagree": 0}, "mean_difference": 0.13, "mean_absolute_difference_as_percent_of_the_mean_size": 0.0, "mean_absolute_difference_in_changes_between_members_as_percent_of_their_mean_size": 4.7}}}, {"quantity": "shift from free EtOH's O bonded to H and C, in eV", "methods_and_checks": ["Plane-wave PAW DFT in VASP 6.6.1, as the difference of total energies with and without a core hole, corrected on a surface for the hole's periodic images. Each functional takes the same structure, which r²SCAN+rVV10 in our DFT code relaxed, mostly from a learned potential's proposal. Each element's binding energies are tied to one measured line, so the functionals' agreement on their size shows little, and it's their changes between members that test them. The runs have a frozen core, and on our test molecules r²SCAN's 2p shifts of Al, Si, P and S were on average 6 to 7% larger than all-electron PySCF's, by up to 0.6 eV, and some metals' were off by as large a share or more. A small shift whose initial- and final-state parts nearly cancel can be off by a larger one. A member with unlike atoms of an element gives the sort that its note names. Unless the quantity names an element, that atom can be of another element from one member to the next, as the one that binds comes first. Outside metals each face has its own zero, its vacuum level, so a change of binding energy between faces includes that of their potentials, and spectra wouldn't show it as it stands. Members can differ in their site and coverage, and their own records have the known errors."], "members": [{"member": "bare monoclinic HfO₂(001)", "note": "1s of O in C2H5O, bonded to C, and to 2 Hf of the surface; counted from free EtOH's O bonded to H and C; its sort is unchecked against measurements", "r²SCAN": -1.53, "HSE06": -1.53, "PBEsol": -1.48}, {"member": "bare amorphous HfO₂", "note": "1s of O in C2H5O, bonded to C, and to Hf of the surface; counted from free EtOH's O bonded to H and C; its sort is unchecked against measurements", "r²SCAN": -2.37, "HSE06": -2.4, "PBEsol": -2.29}], "agreement": {"margin": 0.1, "all methods": {"on_each_member's_sign": {"agree": 2, "disagree": 0}, "on_each_pair's_order": {"agree": 1, "disagree": 0}}, "HSE06 against r²SCAN": {"on_each_member's_sign": {"agree": 2, "disagree": 0}, "on_each_pair's_order": {"agree": 1, "disagree": 0}, "mean_difference": -0.015, "mean_absolute_difference_as_percent_of_the_mean_size": 0.8, "mean_absolute_difference_in_changes_between_members_as_percent_of_their_mean_size": 3.6}, "PBEsol against r²SCAN": {"on_each_member's_sign": {"agree": 2, "disagree": 0}, "on_each_pair's_order": {"agree": 1, "disagree": 0}, "mean_difference": 0.065, "mean_absolute_difference_as_percent_of_the_mean_size": 3.3, "mean_absolute_difference_in_changes_between_members_as_percent_of_their_mean_size": 3.6}}}, {"quantity": "C 1s binding energy from the clean face's vacuum level, in eV", "methods_and_checks": ["Plane-wave PAW DFT in VASP 6.6.1, as the difference of total energies with and without a core hole, corrected on a surface for the hole's periodic images. Each functional takes the same structure, which r²SCAN+rVV10 in our DFT code relaxed, mostly from a learned potential's proposal. Each element's binding energies are tied to one measured line, so the functionals' agreement on their size shows little, and it's their changes between members that test them. The runs have a frozen core, and on our test molecules r²SCAN's 2p shifts of Al, Si, P and S were on average 6 to 7% larger than all-electron PySCF's, by up to 0.6 eV, and some metals' were off by as large a share or more. A small shift whose initial- and final-state parts nearly cancel can be off by a larger one. A member with unlike atoms of an element gives the sort that its note names. Unless the quantity names an element, that atom can be of another element from one member to the next, as the one that binds comes first. Outside metals each face has its own zero, its vacuum level, so a change of binding energy between faces includes that of their potentials, and spectra wouldn't show it as it stands. Members can differ in their site and coverage, and their own records have the known errors."], "members": [{"member": "bare monoclinic HfO₂(001)", "note": "1s of C in C2H5O, bonded to 2 H, O and C; its sort is unchecked against measurements", "r²SCAN": 291.79, "HSE06": 291.83, "PBEsol": 291.76}, {"member": "bare amorphous HfO₂", "note": "1s of C in C2H5O, bonded to 2 H, O and C; its sort is unchecked against measurements", "r²SCAN": 291.64, "HSE06": 291.67, "PBEsol": 291.62}], "agreement": {"margin": 0.1, "all methods": {"on_each_member's_sign": {"agree": 2, "disagree": 0}, "on_each_pair's_order": {"agree": 1, "disagree": 0}}, "HSE06 against r²SCAN": {"on_each_member's_sign": {"agree": 2, "disagree": 0}, "on_each_pair's_order": {"agree": 1, "disagree": 0}, "mean_difference": 0.035, "mean_absolute_difference_as_percent_of_the_mean_size": 0.0, "mean_absolute_difference_in_changes_between_members_as_percent_of_their_mean_size": 6.7}, "PBEsol against r²SCAN": {"on_each_member's_sign": {"agree": 2, "disagree": 0}, "on_each_pair's_order": {"agree": 1, "disagree": 0}, "mean_difference": -0.025, "mean_absolute_difference_as_percent_of_the_mean_size": 0.0, "mean_absolute_difference_in_changes_between_members_as_percent_of_their_mean_size": 6.7}}}, {"quantity": "shift from free EtOH's C bonded to 2 H, O and C, in eV", "methods_and_checks": ["Plane-wave PAW DFT in VASP 6.6.1, as the difference of total energies with and without a core hole, corrected on a surface for the hole's periodic images. Each functional takes the same structure, which r²SCAN+rVV10 in our DFT code relaxed, mostly from a learned potential's proposal. Each element's binding energies are tied to one measured line, so the functionals' agreement on their size shows little, and it's their changes between members that test them. The runs have a frozen core, and on our test molecules r²SCAN's 2p shifts of Al, Si, P and S were on average 6 to 7% larger than all-electron PySCF's, by up to 0.6 eV, and some metals' were off by as large a share or more. A small shift whose initial- and final-state parts nearly cancel can be off by a larger one. A member with unlike atoms of an element gives the sort that its note names. Unless the quantity names an element, that atom can be of another element from one member to the next, as the one that binds comes first. Outside metals each face has its own zero, its vacuum level, so a change of binding energy between faces includes that of their potentials, and spectra wouldn't show it as it stands. Members can differ in their site and coverage, and their own records have the known errors."], "members": [{"member": "bare monoclinic HfO₂(001)", "note": "1s of C in C2H5O, bonded to 2 H, O and C; counted from free EtOH's C bonded to 2 H, O and C; its sort is unchecked against measurements", "r²SCAN": -0.55, "HSE06": -0.55, "PBEsol": -0.6}, {"member": "bare amorphous HfO₂", "note": "1s of C in C2H5O, bonded to 2 H, O and C; counted from free EtOH's C bonded to 2 H, O and C; its sort is unchecked against measurements", "r²SCAN": -0.7, "HSE06": -0.71, "PBEsol": -0.74}], "agreement": {"margin": 0.1, "all methods": {"on_each_member's_sign": {"agree": 2, "disagree": 0}, "on_each_pair's_order": {"agree": 1, "disagree": 0}}, "HSE06 against r²SCAN": {"on_each_member's_sign": {"agree": 2, "disagree": 0}, "on_each_pair's_order": {"agree": 1, "disagree": 0}, "mean_difference": -0.005, "mean_absolute_difference_as_percent_of_the_mean_size": 0.8, "mean_absolute_difference_in_changes_between_members_as_percent_of_their_mean_size": 6.7}, "PBEsol against r²SCAN": {"on_each_member's_sign": {"agree": 2, "disagree": 0}, "on_each_pair's_order": {"agree": 1, "disagree": 0}, "mean_difference": -0.045, "mean_absolute_difference_as_percent_of_the_mean_size": 7.2, "mean_absolute_difference_in_changes_between_members_as_percent_of_their_mean_size": 6.7}}}, {"quantity": "shift from free EtOH's C bonded to 3 H and C, in eV", "methods_and_checks": ["Plane-wave PAW DFT in VASP 6.6.1, as the difference of total energies with and without a core hole, corrected on a surface for the hole's periodic images. Each functional takes the same structure, which r²SCAN+rVV10 in our DFT code relaxed, mostly from a learned potential's proposal. Each element's binding energies are tied to one measured line, so the functionals' agreement on their size shows little, and it's their changes between members that test them. The runs have a frozen core, and on our test molecules r²SCAN's 2p shifts of Al, Si, P and S were on average 6 to 7% larger than all-electron PySCF's, by up to 0.6 eV, and some metals' were off by as large a share or more. A small shift whose initial- and final-state parts nearly cancel can be off by a larger one. A member with unlike atoms of an element gives the sort that its note names. Unless the quantity names an element, that atom can be of another element from one member to the next, as the one that binds comes first. Outside metals each face has its own zero, its vacuum level, so a change of binding energy between faces includes that of their potentials, and spectra wouldn't show it as it stands. Members can differ in their site and coverage, and their own records have the known errors."], "members": [{"member": "bare monoclinic HfO₂(001)", "note": "1s of C in C2H5O, bonded to 3 H and C; counted from free EtOH's C bonded to 3 H and C; its sort is unchecked against measurements", "r²SCAN": -0.45, "HSE06": -0.45, "PBEsol": -0.49}, {"member": "bare amorphous HfO₂", "note": "1s of C in C2H5O, bonded to 3 H and C; counted from free EtOH's C bonded to 3 H and C; its sort is unchecked against measurements", "r²SCAN": -0.52, "HSE06": -0.51, "PBEsol": -0.58}], "agreement": {"margin": 0.1, "all methods": {"on_each_member's_sign": {"agree": 2, "disagree": 0}, "on_each_pair's_order": {"agree": 0, "disagree": 0, "too_close_to_tell": 1}}, "HSE06 against r²SCAN": {"on_each_member's_sign": {"agree": 2, "disagree": 0}, "on_each_pair's_order": {"agree": 0, "disagree": 0, "too_close_to_tell": 1}, "mean_difference": 0.005, "mean_absolute_difference_as_percent_of_the_mean_size": 1.0, "mean_absolute_difference_in_changes_between_members_as_percent_of_their_mean_size": null}, "PBEsol against r²SCAN": {"on_each_member's_sign": {"agree": 2, "disagree": 0}, "on_each_pair's_order": {"agree": 0, "disagree": 0, "too_close_to_tell": 1}, "mean_difference": -0.05, "mean_absolute_difference_as_percent_of_the_mean_size": 10.3, "mean_absolute_difference_in_changes_between_members_as_percent_of_their_mean_size": null}}}, {"quantity": "shift from the substrate's own line, of a surface atom that the species has changed, in eV", "methods_and_checks": ["Plane-wave PAW DFT in VASP 6.6.1, as the difference of total energies with and without a core hole, corrected on a surface for the hole's periodic images. Each functional takes the same structure, which r²SCAN+rVV10 in our DFT code relaxed, mostly from a learned potential's proposal. Each element's binding energies are tied to one measured line, so the functionals' agreement on their size shows little, and it's their changes between members that test them. The runs have a frozen core, and on our test molecules r²SCAN's 2p shifts of Al, Si, P and S were on average 6 to 7% larger than all-electron PySCF's, by up to 0.6 eV, and some metals' were off by as large a share or more. A small shift whose initial- and final-state parts nearly cancel can be off by a larger one. A member with unlike atoms of an element gives the sort that its note names. Unless the quantity names an element, that atom can be of another element from one member to the next, as the one that binds comes first. Outside metals each face has its own zero, its vacuum level, so a change of binding energy between faces includes that of their potentials, and spectra wouldn't show it as it stands. Members can differ in their site and coverage, and their own records have the known errors."], "members": [{"member": "bare monoclinic HfO₂(001)", "note": "4f7/2 of surface Hf bonded to 5 O, and to O of the species; its sort is unchecked against measurements", "r²SCAN": 0.04, "HSE06": 0.05, "PBEsol": 0.05}, {"member": "bare amorphous HfO₂", "note": "4f7/2 of surface Hf bonded to 5 O, and to O of the species; its sort is unchecked against measurements", "r²SCAN": -0.19, "HSE06": -0.19, "PBEsol": -0.19}], "agreement": {"margin": 0.1, "all methods": {"on_each_member's_sign": {"agree": 1, "disagree": 0, "too_close_to_tell": 1}, "on_each_pair's_order": {"agree": 1, "disagree": 0}}, "HSE06 against r²SCAN": {"on_each_member's_sign": {"agree": 1, "disagree": 0, "too_close_to_tell": 1}, "on_each_pair's_order": {"agree": 1, "disagree": 0}, "mean_difference": 0.005, "mean_absolute_difference_as_percent_of_the_mean_size": 4.3, "mean_absolute_difference_in_changes_between_members_as_percent_of_their_mean_size": 4.3}, "PBEsol against r²SCAN": {"on_each_member's_sign": {"agree": 1, "disagree": 0, "too_close_to_tell": 1}, "on_each_pair's_order": {"agree": 1, "disagree": 0}, "mean_difference": 0.005, "mean_absolute_difference_as_percent_of_the_mean_size": 4.3, "mean_absolute_difference_in_changes_between_members_as_percent_of_their_mean_size": 4.3}}}]}